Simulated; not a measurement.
{"formula": "Mg2InSn2", "space_group": "P4/mbm", "property": "optical response and colour of a metal", "method": {"name": "r²SCAN", "program": "dft", "known_error": "In our tests on 21 metals, its reflectance near 633 nm missed the measured one by 4 percentage points in the median, but by 19 to 28 in copper, TiN and AuAl₂, and in an earlier test by 38 in VN."}, "notes": ["The spectrum is that of independent particles, without local fields or spin–orbit coupling. The free electrons' damping isn't calculated, but taken as 0.1 eV. The transitions between bands are smeared by 0.1 eV, and their lifetimes, which would smooth peaks and dips, are left out.", "A reflectance is a flat surface's at normal incidence, and the colour is that of its mirror reflection in daylight. They and ε are means over polarisations. The film is free-standing and has that mean ε, and the sunlight is AM1.5G. The sphere is far smaller than the wavelength, and a value for a range is a mean over photon energy.", "The lowest plasmon is taken as the first energy at which ε₁ rises through zero with an ε₂ under 2, or under 5 if that zero is sharp. The strongest peak of energy loss can lie far higher. Over 8 eV ε₁ often grazes zero, so the plasmon can be many eV wide, and another zero could have counted. Its energy hasn't been tested against measurement.", "The remaining notes are on the crystal's structure and ground state.", "r²SCAN puts grey tin, the reference for Sn, about 0.1 eV per atom too far below white tin, the metal (against the real difference in Mehl et al., arXiv:2010.07168). So a metal's formation energy can be about 0.1 eV too high for each Sn atom, as our fit to measured intermetallics also finds, with a wide scatter. That changes its energy above the hull only where elemental Sn is a competing phase."], "caution": "The crystal's structure or ground state is in some doubt; see the notes after the results.", "structure": {"cell": {"a": 8.868, "c": 3.19}, "sites": [["Mg", "4g", 0.1307, 0.6307, 0], ["In", "2a", 0, 0, 0], ["Sn", "4h", 0.3339, 0.8339, 0.5]], "relaxed_in": "r²SCAN", "starting_structure": "a calculated one from the Alexandria database"}, "values": {"unscreened_plasma_energy_of_free_electrons_eV": 6.03, "least_unscreened_plasma_energy_over_polarisations_eV": 4.5, "polarisation_of_plasmon_and_onset": "along c", "lowest_plasmon_eV": 12.21, "interband_onset_eV": null, "reflectance_percent": {"450 nm": 80, "550 nm": 82, "633 nm": 81, "650 nm": 80}, "permittivity_at_633_nm": {"ε1": -32, "ε2": 43}, "interband_ε2": {"0.5 eV": 114, "0.75 eV": 54, "1 eV": 34, "1.25 eV": 37, "1.5 eV": 51, "2 eV": 38, "3 eV": 9.3, "5 eV": 2.2}, "plasmonic_quality_−ε1/ε2_at_633_nm": 0.74, "colour_CIELAB": {"L*": 92, "a*": 0, "b*": 1, "C*": 1}, "sunlight_absorbed_by_an_opaque_piece_percent": 23, "daylight_through_a_10_nm_film_percent": 11, "width_of_hyperbolic_range_eV": 0.0, "absorption_of_a_small_sphere_in_water_um2_per_um3": {"400 to 700 nm": 6.3, "700 to 1350 nm": 2.4}, "mean_interband_ε2_from_800_to_2500_nm": 51}, "ground_state": {"method": "r²SCAN", "program": "dft", "energy_above_hull_meV_per_atom": 137, "magnetic_order": "none"}, "notes_on_the_results": {"notes": ["The free electrons' plasma energy is 6.03 eV (4.5 across c and 8.3 along c). The plasmon is given for light polarised along c, where the crystal conducts best. With the transitions between bands, the lowest plasmon lies at 12.21 eV, where that polarisation's ε₁ rises through zero and ε₂, with the free electrons' part, is 0.10.", "Up to 8 eV, the mean ε₂ of the transitions between bands has a local peak of 52 at 1.6 eV. For light polarised along c, the ε₂ of the transitions between bands is already over 1 at 0.3 eV, the lowest energy that is looked at, so no onset is given. A clear window, in which it stays under 1 just above the plasmon, is looked for only where the plasmon lies under 5 eV.", "At 633 nm, by axis, ε is −28 + 58i across c and −42 + 15i along c. Depending on the polarisation, it reflects 77% across c and 90% along c, a contrast of 14 points by the unrounded values.", "The absorption of a small sphere of it in water has no strong, clear peak between 0.5 and 5 eV, but rises to 85 μm² per μm³ by 5 eV. The sphere's plasmon needs ε₁ near −3.5 and a small ε₂.", "From 1.00 eV to 1.81 eV, ε₁ is negative for one polarisation and positive for another. But to count as hyperbolic it has to be larger in size than ε₂ in both, and no such range is 0.05 eV wide. Within that stretch it comes nearest at 1.40 eV, where ε is 23 + 44i across c and −60 + 45i along c.", "The remaining notes are on the crystal's structure and ground state.", "Another structure of this formula, one from Alexandria in space group P4/mbm too but with its atoms arranged differently, lies 48 meV per atom below the crystal."]}, "run_times": {"this_property": ["r²SCAN single point with independent-particle optics (10 atoms, 252 k-points, 63-point k-mesh for the optics, 134 bands, k·p interpolation between the k-points): 56 s on 4 vCPUs (AMD EPYC)."]}}